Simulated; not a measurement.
{"formula": "Ba3Si2B6O16", "space_group": "P-1", "property": "pair of antisites", "of": {"defect": "B and Si on each other's sites", "charge": 0}, "method": {"name": "r²SCAN supercell, relaxed in a fixed cell", "program": "dft", "known_error": "It wasn't checked against measurement; in our tests larger cells changed it by up to 0.52 eV, and may change it by more where the two atoms aren't neighbours or leave their sites."}, "notes": ["Two nearby atoms of unlike elements, from among B, Ba and Si, were exchanged in a supercell of 108 atoms that repeats every 10.6 Å, and all atoms were relaxed in the fixed cell.", "Only the neutral defect was calculated, though in a crystal with a gap a charged one may cost less.", "An element's sites are numbered in the order in which the structure lists them.", "The remaining notes are on the crystal's structure and ground state.", "The gap in r²SCAN is typically 20 to 30% too narrow, by our tests."], "structure": {"cell": {"a": 5.032, "b": 7.572, "c": 8.547, "alpha": 77.17, "beta": 77.73, "gamma": 87.36}, "sites": [["Ba", "1a", 0, 0, 0], ["Ba", "2i", 0.1211, 0.5798, 0.7341], ["Si", "2i", 0.2589, 0.1738, 0.5595], ["B", "2i", 0.3167, 0.7597, 0.296], ["B", "2i", 0.469, 0.3047, 0.9755], ["B", "2i", 0.4787, 0.0916, 0.253], ["O", "2i", 0.0287, 0.7267, 0.3888], ["O", "2i", 0.2003, 0.3242, 0.9943], ["O", "2i", 0.2786, 0.972, 0.6724], ["O", "2i", 0.2847, 0.1783, 0.3665], ["O", "2i", 0.3551, 0.6391, 0.1784], ["O", "2i", 0.3655, 0.9451, 0.2048], ["O", "2i", 0.4041, 0.7715, 0.8954], ["O", "2i", 0.4987, 0.7057, 0.4147]], "relaxed_in": "r²SCAN", "starting_structure": "a measured one from the Crystallography Open Database"}, "values": {"energy_to_exchange_two_nearby_atoms_eV": 0.79}, "ground_state": {"method": "r²SCAN", "program": "dft", "energy_above_hull_meV_per_atom": 0, "magnetic_order": "none"}, "notes_on_the_results": {"notes": ["The cheapest pair that stays exchanged is B1–Si (2.97 Å), whose exchange takes 0.79 eV.", "The mean distance to the atoms that were nearest to each site goes from 1.48 to 1.62 Å with Si on B1's site (4 O) and from 1.63 to 1.49 Å with B on Si's site (4 O).", "The crystal's gap in r²SCAN is 6.25 eV, and the swap leaves no level deep in it, and no free electrons or holes. Its filled levels lie up to about 0.2 eV above the valence band.", "A learned potential (PET-OMat) gave DFT its first guesses, and found no other low minimum by pushing the atoms around this pair, leaving aside any in which it goes back. Also relaxed: B1–Si (2.80 Å), 0.13 eV higher; B3–Si (2.81 Å), 0.31 eV higher; B3–Si (2.75 Å), 0.52 eV higher; B2–Ba2 (3.65 Å), 5.78 eV higher; B1–Ba2 (3.74 Å), 6.77 eV higher. B1–Ba2 (3.62 Å) and B2–Ba1 (3.32 Å) don't count, since on relaxing one of the two atoms goes back to its own site. Further pairs were relaxed only with that potential, which puts B2–Si (4.24 Å), B2–Si (4.76 Å), B3–Ba1 (3.18 Å) and 7 more higher, though it can misrank them, but can't rule out B1–Ba1 (3.41 Å) and B2–Ba2 (3.31 Å)."]}, "run_times": {"this_property": ["The learned potential PET-OMat, relaxations of a supercell with an antisite pair (108 atoms, 20 defect positions): 4.6 min on 16 vCPUs (AMD EPYC).", "r²SCAN relaxation in a fixed cell, 9 runs (108 atoms, 8 k-points): from 34 s (6 steps) to 2.6 min (22 steps) on 16 vCPUs (AMD EPYC), summing to 13 min.", "r²SCAN single point, 19 runs: from 13 s (27 atoms, 72 k-points) to 62 s (108 atoms, 8 k-points, spin-polarised) on 16 vCPUs (AMD EPYC), summing to 16 min.", "r²SCAN single point (27 atoms, 32 k-points): 18 s on 4 vCPUs (AMD EPYC).", "Together these used 8.9 vCPU-hours.", "Its runs, timed or not, include those on the perfect crystal."]}}